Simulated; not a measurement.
{"formula": "KIn3S5", "space_group": "C2/m", "property": "effective masses", "method": {"name": "r²SCAN without spin–orbit coupling or phonons, as the bare bands' conductivity masses, averaged over each edge's carriers at 300 K", "program": "The DFT code and BoltzTraP2 26.3.1", "known_error": "In our tests against HSE06 with spin–orbit coupling, r²SCAN's mean masses were 8% off for the electrons of 12 semiconductors and 13% off for the holes of nine, which were mostly too light."}, "notes": ["A carrier's mass is the harmonic mean over directions.", "The distance to the next band is the least at one k-point, among the states within 0.1 eV of the edge.", "Coordinates of k are in the reciprocal axes of the conventional cell.", "The remaining notes are on the crystal's structure and ground state.", "The gap in r²SCAN is typically 20 to 30% too narrow, by our tests."], "values": {"electron_mass_mₑ": 0.26, "electron_masses_by_direction_mₑ": {"along b": 0.21, "at 6° from c": 0.24, "at 6° from the normal to the bc plane": 0.34}, "electron_density_of_states_mass_mₑ": 0.25, "effective_density_of_conduction_states_at_300_K_per_cm3": 3.1e+18, "conduction_bottom_at": "Γ", "distance_to_the_next_conduction_band_eV": 0.54, "hole_mass_mₑ": 1.5, "hole_masses_by_direction_mₑ": {"at 7° from a": 0.86, "along b": 1.6, "at 7° from the normal to the ab plane": 5.5}, "hole_density_of_states_mass_mₑ": 3.9, "effective_density_of_valence_states_at_300_K_per_cm3": 1.9e+20, "valence_top_at": "near k = (0.08, 0.23, 0.03)", "distance_to_the_next_valence_band_eV": 0.0}, "structure": {"cell": {"a": 20.631, "b": 3.86, "c": 12.977, "beta": 122.62}, "sites": [["K", "4i", 0.2449, 0, 0.3104], ["In", "2a", 0, 0, 0], ["In", "2c", 0, 0, 0.5], ["In", "4i", 0.3362, 0, 0.0966], ["In", "4i", 0.4538, 0, 0.6971], ["S", "4i", 0.0709, 0, 0.8881], ["S", "4i", 0.1163, 0, 0.4528], ["S", "4i", 0.2365, 0, 0.8689], ["S", "4i", 0.4107, 0, 0.8416], ["S", "4i", 0.4373, 0, 0.3438]], "relaxed_in": "r²SCAN", "starting_structure": "a calculated one from the Open Quantum Materials Database"}, "ground_state": {"method": "r²SCAN", "program": "dft", "energy_above_hull_meV_per_atom": 0, "magnetic_order": "none"}, "run_times": {"this_property": ["r²SCAN single point with band energies, 6 runs (18 atoms, 24 k-points): from 8 s (bands at 43 k-points) to 43 s (bands at 320 k-points) on 16 vCPUs (Intel Xeon), summing to 2.9 min.", "r²SCAN single point with band energies (18 atoms, 24 k-points, bands at 1 k-point): 14 s on 4 vCPUs (Intel Xeon).", "BoltzTraP2, band interpolation and Boltzmann transport (18 atoms, 8 bands, 645 irreducible k-points): 30 s on 4 vCPUs (AMD EPYC).", "Together these used 49 vCPU-minutes."]}}